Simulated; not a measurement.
{"formula": "Y3Si5", "space_group": "Fdd2", "property": "phonon-limited electrical resistivity", "method": {"name": "Harmonic phonons and their coupling to the electrons by linear response in r²SCAN, without spin–orbit coupling, and then the Boltzmann equation, whose result our own script scales to the converged plasma energy", "program": "dft", "known_error": "In our tests it gave 0.35 to 1.6 times the measured resistivities of 37 compounds, and typically 0.85 times."}, "notes": ["The mesh of phonons stands for a supercell 12 Å wide. The electrons' smearing of 0.4 eV, with which the phonons were calculated, can hide a weak charge-density wave. For the sums over the Fermi surface, the phonons and their coupling were interpolated onto a much denser mesh.", "The resistivity that is given without an axis is the inverse of the conductivity's mean over directions, the mean free path is a mean too, and the plasma energy a root mean square.", "In our tests on 20 superconductors, λ in r²SCAN was typically 1.5 times the value inferred from experiment."], "caution": "Some of these results are doubtful; see the notes after them.", "values": {"resistivity_300K_microohm_cm": 77, "resistivity_by_axis_300K_microohm_cm": {"a": 93, "b": 52, "c": 110}, "resistivity_rise_300K_percent_per_K": 0.39, "resistivity_77K_microohm_cm": 9.0, "resistivity_of_8nm_wire_along_best_of_three_axes_300K_microohm_cm": 69, "current_weighted_mean_free_path_300K_nm": 4.0, "drude_lifetime_300K_fs": 9.8, "electronic_thermal_conductivity_by_wiedemann_franz_300K_W_per_m_K": 9.6, "plasma_energy_eV": 2.6, "plasma_energy_by_axis_eV": {"a": 2.3, "b": 3.1, "c": 2.1}, "root_mean_square_fermi_speed_1e6_m_per_s": 0.35, "states_of_both_spins_at_fermi_level_per_eV_per_atom": 0.41, "electron_phonon_coupling_lambda": 0.47, "transport_electron_phonon_coupling": 0.47, "phonon_energy_below_which_half_of_the_transport_coupling_lies_meV": 22, "phonon_energy_below_which_half_of_the_resistivity_at_77K_lies_meV": 17}, "structure": {"cell": {"a": 5.658, "b": 16.945, "c": 13.466}, "sites": [["Y", "8a", 0, 0, 0], ["Y", "16b", -0.0002, 0.1687, 0.5046], ["Si", "8a", 0, 0, 0.4362], ["Si", "16b", 0.0135, 0.3358, 0.5867], ["Si", "16b", 0.0224, 0.1738, 0.9117]], "relaxed_in": "r²SCAN", "starting_structure": "a calculated one from the Alexandria database"}, "ground_state": {"method": "r²SCAN", "program": "dft", "energy_above_hull_meV_per_atom": 7, "magnetic_order": "none"}, "notes_on_the_results": {"notes": ["The density of states is averaged over much less than 0.1 eV, and a mean over that range differs from it.", "In μΩ cm, the resistivity is 1207 times the transport coupling, λ_tr, over the square of the plasma energy in eV, times 0.92 for how fully 300 K excites the phonons, and times 0.96 for the rest: the current favours the states that scatter least, and the bands change within kT of the Fermi level. The rise with temperature and the value at 77 K are by Ziman's formula, which at 77 K lay 10 to 80% above the full Boltzmann equation in our tests.", "The wire is a square one along b, the best of three directions at right angles, whose walls scatter every electron diffusely. Wires in other directions may differ: in our two tests on cubic metals, they gave up to 7% more in NiAl, and about twice as much in ReO₃.", "The mean free path isn't scaled to the converged plasma energy, and its convergence with the mesh for the Fermi surface wasn't checked. With an eighth of the points on the mesh for the Fermi surface, the resistivity comes out within 1%, and the wire's differs by under 1%. The full mesh's density of states is within 3% of the converged one. The phonons' own mesh wasn't refined. The phonons were calculated directly at none of the wavevectors that would double the primitive cell, so an instability there could be missed.", "The remaining notes are on the crystal's structure and ground state.", "The crystal lies 7 meV per atom above another structure of this formula, one from our own calculations in space group P-62c."]}, "run_times": {"this_property": ["r²SCAN single point (16 atoms, 32 k-points): 12 s on 4 vCPUs (Intel Xeon).", "r²SCAN single point (16 atoms, 324 k-points): 15 s on 16 vCPUs (Intel Xeon).", "r²SCAN relaxation (16 atoms, 160 k-points, 2 steps): 17 s on 16 vCPUs (Intel Xeon).", "r²SCAN DFPT electron–phonon coupling with its ground state, Boltzmann resistivity and Eliashberg equations (16 atoms, 243 k-points, 9-point q-mesh, 4,608-point fine k- and q-mesh): 2.2 h on 60 vCPUs (Intel Xeon).", "Together these used 132 vCPU-hours."]}}